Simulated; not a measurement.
{"formula": "Sr2Ca6Ru", "space_group": "Fm-3m", "property": "optical response and colour of a metal", "method": {"name": "r²SCAN", "program": "dft", "known_error": "In our tests on 21 metals, its reflectance near 633 nm missed the measured one by 4 percentage points in the median, but by 19 to 28 in copper, TiN and AuAl₂, and in an earlier test by 38 in VN."}, "notes": ["The spectrum is that of independent particles, without local fields or spin–orbit coupling. The free electrons' damping isn't calculated, but taken as 0.1 eV. The transitions between bands are smeared by 0.1 eV, and their lifetimes, which would smooth peaks and dips, are left out.", "A reflectance is a flat surface's at normal incidence, and the colour is that of its mirror reflection in daylight. They and ε are means over polarisations. The film is free-standing and has that mean ε, and the sunlight is AM1.5G. The sphere is far smaller than the wavelength, and a value for a range is a mean over photon energy. The dip is the lowest clear local minimum from 390 to 750 nm, and its place is only rough.", "These are the figures of the magnetic order that is given, and can change much with that order. The plasma energy and colour can be far off if the moments are false.", "The lowest plasmon is taken as the first energy at which ε₁ rises through zero with an ε₂ under 2, or under 5 if that zero is sharp. The strongest peak of energy loss can lie far higher.", "The remaining notes are on the crystal's structure and ground state.", "r²SCAN can give a metal moments that are too large, or that the real one lacks, and can choose the wrong order."], "caution": "The crystal's structure or ground state is in some doubt; see the notes after the results.", "values": {"lowest_plasmon_eV": 4.89, "interband_onset_eV": null, "width_of_clear_window_above_plasmon_eV": 0.0, "reflectance_percent": {"450 nm": 63, "550 nm": 57, "633 nm": 59, "650 nm": 59}, "permittivity_at_633_nm": {"ε1": -5.9, "ε2": 8.1}, "dip_in_reflectance": {"wavelength_nm": 480, "reflectance_percent": 56}, "interband_ε2": {"0.5 eV": 54, "0.75 eV": 29, "1 eV": 18, "1.25 eV": 14, "1.5 eV": 13, "2 eV": 7.7, "3 eV": 3.0, "5 eV": 1.4}, "plasmonic_quality_−ε1/ε2_at_633_nm": 0.73, "colour_CIELAB": {"L*": 80, "a*": 1, "b*": -1, "C*": 2}, "sunlight_absorbed_by_an_opaque_piece_percent": 38, "daylight_through_a_10_nm_film_percent": 49, "absorption_of_a_small_sphere_in_water_um2_per_um3": {"400 to 700 nm": 53, "700 to 1350 nm": 9.2}, "mean_interband_ε2_from_800_to_2500_nm": 22}, "structure": {"cell": {"a": 11.442}, "sites": [["Sr", "8c", 0.25, 0.25, 0.25], ["Ca", "24e", 0.2404, 0, 0], ["Ru", "4a", 0, 0, 0]], "relaxed_in": "r²SCAN", "starting_structure": "a calculated one from the Alexandria database"}, "ground_state": {"method": "r²SCAN", "program": "dft", "energy_above_hull_meV_per_atom": 42, "magnetic_order": "ferromagnetic", "kind_of_order_is_decided_in_this_method": false}, "notes_on_the_results": {"notes": ["With the transitions between bands, the lowest plasmon lies at 4.89 eV, where the mean ε₁ rises through zero and ε₂, with the free electrons' part, is 1.4.", "Up to 8 eV, the mean ε₂ of the transitions between bands has a local peak of 2.9 at 6.2 eV. It is already over 1 at 0.3 eV, the lowest energy that is looked at, so no onset is given. It is over 1 at the plasmon, so no clear window, in which it would stay under 1, opens there.", "Between 0.5 and 5 eV, a small sphere of it in water absorbs with its most prominent peak at 2.87 eV, where its cross-section for each volume is 112 μm² per μm³ and ε is −3.3 + 2.7i. The sphere's plasmon needs ε₁ near −3.5 and a small ε₂.", "The remaining notes are on the crystal's structure and ground state.", "The magnetic order is undecided, since a rougher run with opposed spins, which are slight within the atomic spheres, ended near or below parallel spins and wasn't followed up.", "The ground state leaves out spin–orbit coupling, which is strong on Ru, and can change or remove the moments, and with them the order and any gap."]}, "run_times": {"this_property": ["r²SCAN single point with independent-particle optics (9 atoms, 6×6×6 k-mesh, 195 bands, k·p interpolation between the k-points, spin-polarised): 2.7 min on 4 vCPUs (AMD EPYC)."]}}